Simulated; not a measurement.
{"formula": "Y", "space_group": "P6_3/mmc", "property": "the elastic constants, and the bulk, shear and Young's moduli", "method": {"name": "small strains, starting from the crystal as relaxed in vdW-DF-cx", "program": "VASP 6.6.1", "run_in": "vdW-DF-cx", "as_run": ["These runs relaxed the crystal again, and strained it, with the PAW file Y_sv.", "VASP strained the relaxed crystal, in vdW-DF-cx."], "in_general": "The cell is strained slightly along each independent direction, its atoms are relaxed, and the elastic constants are read from the stresses, in the ground state's own method and magnetic order. The moduli are Hill's means for a dense polycrystal at 0 K. They say how a perfect crystal gives at first, and nothing of when it yields or breaks. Our DFT code, VASP or ABINIT gives the forces and stresses, and our own scripts fit the constants to them. Outside our DFT code they also relax the atoms, and they correct VASP's stress for its cutoff."}, "notes": ["VASP strained the relaxed crystal, in vdW-DF-cx."], "structure": {"cell": {"a": 3.61, "c": 5.585}, "sites": [["Y", "2c", "1/3", "2/3", 0.25]], "relaxed_in": "vdW-DF-cx", "starting_structure": "a measured one from the Crystallography Open Database"}, "values": {"bulk_modulus_in_GPa": 42, "shear_modulus_in_GPa": 27, "Young's_modulus_in_GPa": 66}, "notes_on_the_results": {"notes": ["Elastic constants in GPa (atoms relaxed under strains of about 2%, x along a and y in the plane of a and b): C₁₁ = 76.4, C₁₂ = 24.2, C₁₃ = 23.7, C₃₃ = 85.5, C₄₄ = 25.9.", "A polycrystal, by Hill's mean: bulk modulus 42.4 GPa, shear modulus 26.6 GPa, Young's modulus 66.1 GPa, Poisson's ratio 0.24.", "These runs relaxed the crystal again, and strained it, with the PAW file Y_sv. The structure given here is from a relaxation with Y_sv_GW, and its volume is 0.6% larger than theirs."]}, "run_times": {"this_calculation": ["VASP, vdW-DF-cx single point for the elastic constants, 7 runs (light settings): from 14 s (2 atoms, 756 k-points) to 2.0 min (4 atoms, 378 k-points, spin-polarised) on 16 vCPUs, summing to 5.4 min.", "VASP, vdW-DF-cx relaxation for the elastic constants, 2 runs (2 atoms, 4 steps): 1.7 min (2,250 k-points) and 2.5 min (847 k-points) on 16 vCPUs.", "The learned potential PET-OMat, finite-difference Hessian to precondition DFT's relaxation for the elastic constants, 5 runs (2 atoms): 1 to 21 s each on 4 vCPUs, summing to 51 s.", "VASP, vdW-DF-cx relaxation in a fixed cell for the elastic constants, 4 runs (2 atoms, 7,935 k-points): from 68 s (1 step) to 7.5 min (3 steps) on 16 vCPUs (AMD EPYC), summing to 17 min.", "Together these used 7.1 vCPU-hours."]}}